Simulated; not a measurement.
{"formula": "SrYPd2Ga2", "space_group": "P-3m1", "property": "relaxed structure and formation energy", "method": {"name": "r²SCAN", "program": "dft", "known_error": "On alloys and other crystals with few anions or none in our tests, it missed measured formation enthalpies by 0.05 eV per atom and volumes by 1.5% on average. Its competing phases and elements may have used any of our builds. Put on one zero, their energies agreed within 0.13 meV per atom in nine of ten, but about one magnetic run in fifty ended in another state."}, "notes": ["A learned potential took the relaxation's first steps, and DFT finished it. No distortion of lower symmetry was looked for, except any that an order of spins or orbitals brings, so the crystal may be unstable against one.", "The hull is built from a list of measured and predicted phases of these elements, in the same method. Most of those were relaxed by a learned potential and then loosely by DFT, which in a few left the potential's cell as it was.", "In our tests the cohesive energies of 22 transition metals missed by 0.4 eV per atom on average, and a compound carries its elements' errors in proportion.", "The states at the Fermi level are averaged over about 0.1 eV.", "Our list of phases has no other structure of this formula, so none was compared."], "structure": {"cell": {"a": 4.456, "c": 7.745}, "sites": [["Sr", "1a", 0, 0, 0], ["Y", "1b", 0, 0, 0.5], ["Pd", "2d", "1/3", "2/3", 0.2954], ["Ga", "2d", "1/3", "2/3", 0.7134]], "relaxed_in": "r²SCAN", "before_relaxation": {"source": "a calculated one from the Alexandria database", "space_group": "P-3m1", "cell": {"a": 4.501, "c": 7.705}, "sites": [["Sr", "1a", 0, 0, 0], ["Y", "1b", 0, 0, 0.5], ["Pd", "2d", "1/3", "2/3", 0.2933], ["Ga", "2d", "1/3", "2/3", 0.7134]]}}, "values": {"formation_energy_eV_per_atom": -0.808, "energy_above_hull_meV_per_atom": 24, "cohesive_energy_eV_per_atom": 4.11, "band_gap_eV": 0.0, "states_at_fermi_level_per_eV_per_atom": 0.59, "unenhanced_sommerfeld_coefficient_mJ_per_K2_per_mol_of_atoms": 1.39, "density_g_per_cm3": 6.59, "volume_Å3_per_atom": 22.19, "magnetic_order": "none", "dimensions_of_bonding": 3, "is_polar": false, "nearest_neighbours_Å": {"Pd–Ga": 2.57, "Y–Pd": 3.02, "Sr–Ga": 3.4}, "neighbours": {"Sr": "6 Ga at 3.40 Å and 6 Pd at 3.44 Å", "Y": "6 Pd at 3.02 Å and 6 Ga at 3.06 Å", "Pd": "4 Ga (3 at 2.57 and 1 at 3.24 Å), 3 Y at 3.02 Å and 3 Sr at 3.44 Å", "Ga": "4 Pd (3 at 2.57 and 1 at 3.24 Å), 3 Y at 3.06 Å and 3 Sr at 3.40 Å"}, "shortest_distances_of_other_pairs_Å": {"Sr–Y": 3.87}, "lowest_mixture_of_other_formulas": [{"formula": "SrPdGa", "space_group": "P2_1/c", "share_of_atoms": 0.5, "formation_energy_eV_per_atom": -0.72, "structure_is_by_analogy": true}, {"formula": "YPdGa", "space_group": "Pnma", "share_of_atoms": 0.5, "formation_energy_eV_per_atom": -0.944, "structure_is_from": "the Materials Project"}], "energy_above_that_mixture_meV_per_atom": 24}, "notes_on_the_results": {"notes": ["The formation energy is relative to fcc Sr (ferromagnetic in r²SCAN, unlike the real metal; the moments lower that metal by about 8 meV per Sr atom), hcp Y (ferromagnetic in r²SCAN, unlike the real metal; the moments lower that metal by about 40 meV per Y atom), fcc Pd (ferromagnetic in r²SCAN, unlike the real metal; the moments lower that metal by about 10 meV per Pd atom) and α-Ga.", "No lower state came from starting with parallel spins."]}, "run_times": {"relaxation_and_ground_state": ["The learned potential PET-MAD, first guess at the structure, which DFT may not use (6 atoms): 13 s on 4 vCPUs (AMD EPYC).", "r²SCAN single point, 5 runs (6 atoms): from 6 s (288 k-points, light settings) to 14 s (847 k-points) on 4 vCPUs (AMD EPYC), summing to 47 s.", "r²SCAN relaxation (6 atoms, 375 k-points, 6 steps): 16 s on 4 vCPUs (AMD EPYC).", "r²SCAN relaxation (6 atoms, 847 k-points, 5 steps): 9 s on 16 vCPUs (AMD EPYC).", "r²SCAN single point with band energies (6 atoms, 375 k-points, bands at 202 k-points): 18 s on 4 vCPUs (AMD EPYC).", "Together these used 8.7 vCPU-minutes."]}}